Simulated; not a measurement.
{"step": "CH3C(O)CHC(CH2)O* → CH3C(O)CHCCH2* + O*", "face": "NiSi₂(111)", "about": "Part of a network of reactions for the thermal atomic layer deposition of NiSi2 on itself. The slab was cut from the crystal at rev-vdW-DF2's lattice (a = 5.437 Å), and is 10.9 Å thick, with its lowest 50% of atoms held and Si outermost. In rev-vdW-DF2 it had the lowest surface energy of 18 endings of 9 low-index faces that aren't polar, each in its smallest cell, at chemical potentials midway between those of the film's equilibria with its two neighbouring solids. In rev-vdW-DF2's tests of this slab with Cl, CO and an adatom, a finer k-mesh than the energies' moved an energy of adsorption by up to 0.02 eV (2.5%), a wider cell (where the site was the same) by 0.009 eV (1.1%), and more held layers by 0.01 eV (1.2%), where the percentages are of those energies' mean size.", "method": "Plane-wave PAW DFT in our DFT code. rev-vdW-DF2 made the structures and vibrations, from starts that learned potentials proposed, and r²SCAN+rVV10, optB88-vdW and RPBE are single points on those structures. optB88-vdW is close kin to rev-vdW-DF2, so their agreement shows little, and RPBE has no dispersion, so it binds large fragments too weakly. A star marks what is adsorbed. Each fragment is alone in its cell on a clean face, where a film that grows is crowded and rough. Energies are electronic, with no zero-point energy unless they say so. The slab is Ni36Si72, with its lowest 54 atoms held, in a cell of 1.15 nm² by 30 Å, with a dipole correction. Its k-mesh is 2×2 shifted for structures and 3×3 shifted for energies, which are extrapolated from a Gaussian smearing of 0.2 eV. Each energy had a search for lower electronic states. rev-vdW-DF2's also tested for a magnet, and the other methods have spin only where it found one. Wavenumbers are with the slab held still, so by the reduced mass the stretch of a bond to one of its atoms is too low, by up to about half where that atom is much the lighter. Reactants and products are each at their lowest found, and apart, from runs that aren't among those timed here. Atoms count as bonded within 1.22 times the sum of their covalent radii plus 0.1 Å, and hollows of different stacking aren't told apart.", "search": "The learned potential PET-MAD began 18 scans and 40 guesses with the bonds half made, and refined the lowest, which it also tried at 24 other places. Another learned potential climbed from 32 copies of the lowest tops. DFT tried 1 of the lowest paths, and a lower one may exist. Moves between sites and conformers are taken to be faster than the step. One calculator jumped between all these structures, which is the likely cause of any warning on its trajectory's energy.", "known_errors": ["Against 15 barriers of small molecules on Ru, Rh, Ir and NiAl, derived from measurements (three are those of functionals that match molecular beams, one of them RPBE), the mean absolute error was 0.41 eV (46% of the mean size) in rev-vdW-DF2, 0.50 (55%) in r²SCAN+rVV10, 0.35 (39%) in optB88-vdW and 0.16 (18%) in RPBE. On average rev-vdW-DF2 put the 7 from the gas 0.56 eV (77%) too low, the 5 splittings on the surface 0.29 eV (31%) too low and the 3 recombinations 0.28 eV (22%) too high. In rev-vdW-DF2, 29 differences between them of over 0.2 eV (0.87 on average) were 58% off, and 86% had the right sign. So rev-vdW-DF2 missed our pass mark (0.2 eV and 25%, with differences under 50% off and 85% right in sign). RPBE met it. Trends between faces are barely tested. No measured case had a halogen, a precursor or a large ligand, or was on Mo or a silicide.", "A random 162 steps were searched again on PET-MAD alone, about three times as hard and from another seed. In rev-vdW-DF2 its top was over 0.1 eV lower (about 14% of a typical barrier) in 24, and that much higher in 11. Only 10 of the lower ones were converged saddles that lead to the products, and those were at most 0.5 eV lower.", "As a test of the program alone, VASP made r²SCAN+rVV10 single points on the same structures for 1099 steps of smaller fragments without spin. Its barriers differed from our DFT code's by a mean 0.004 eV (0.6% of their mean size), and by at most 0.03."], "outcome": "The top is a saddle that was converged on DFT's forces, with a negative curvature along its mode. DFT relaxations from its two sides gave the structures before and after it. Those could stop at 0.05 eV/Å, so either may be a shelf and no true minimum.", "top_above_the_reactants_eV": {"rev-vdW-DF2": 0.63, "r²SCAN+rVV10": 0.73, "optB88-vdW": 0.57, "RPBE": 0.61, "range": "0.16 eV, 25% of their mean size (0.16 eV without RPBE)"}, "reaction_energy_eV": {"rev-vdW-DF2": 0.05, "r²SCAN+rVV10": 0.01, "optB88-vdW": 0.07, "RPBE": 0.12, "range": "0.11 eV, of values near zero (0.06 eV without RPBE)", "signs": "too near zero to tell"}, "rates": {"about": "By transition-state theory, at kT/h over the highest in free energy of the top and the two sides, with no tunnelling, diffusion or count of equivalent paths. Where two fragments meet, a constant is per site, and is to be multiplied by both coverages. The adsorbate's atoms vibrate harmonically on a rigid slab, with imaginary modes and those under 50 cm⁻¹ raised to that, which understates the entropy of what is loosely bound.", "°C": [200, 300, 400], "forward": {"rev-vdW-DF2_zero_point_change_to_the_top_eV": -0.05, "rev-vdW-DF2_prefactor_over_the_top_at_300_°C_per_s": "2.0e+12", "log10_rate_constant_per_s": {"rev-vdW-DF2": [6.1, 7.2, 8.0], "r²SCAN+rVV10": [5.1, 6.4, 7.3], "optB88-vdW": [6.7, 7.7, 8.4], "RPBE": [6.4, 7.4, 8.2], "range": [1.6, 1.3, 1.1], "range_without_RPBE": [1.6, 1.3, 1.1]}}, "backward": {"rev-vdW-DF2_zero_point_change_to_the_top_eV": 0.01, "rev-vdW-DF2_prefactor_over_the_top_at_300_°C_per_s": "2.8e+12", "log10_rate_constant_per_s": {"rev-vdW-DF2": [6.1, 7.2, 8.0], "r²SCAN+rVV10": [4.7, 6.0, 7.0], "optB88-vdW": [6.9, 7.9, 8.6], "RPBE": [7.1, 8.0, 8.7], "range": [2.4, 2.0, 1.7], "range_without_RPBE": [2.2, 1.9, 1.6]}}}, "in_rev-vdW-DF2": {"apart": {"CH3C(O)CHC(CH2)O*": "O to 1 Si (×2)", "CH3C(O)CHCCH2*": "C to 1 Si; C to 1 Ni and 1 Si; O to 1 Si", "O*": "O to 1 Si"}, "along_the_path": {"before": {"eV_against_the_top_on_the_structures_mesh": -0.59, "parting_C4–O5_Å": 1.47, "bonded": "C to 1 Si (×2); O to 1 Si (×2)"}, "top": {"eV_against_the_top_on_the_structures_mesh": 0.0, "parting_C4–O5_Å": 2.19, "bonded": "C to 1 Si (×2); O to 1 Si (×2)"}, "after": {"eV_against_the_top_on_the_structures_mesh": -0.26, "parting_C4–O5_Å": 3.36, "bonded": "C to 1 Si (×2); O to 1 Si (×2)"}}, "at_the_top": {"bonds_to_the_slab_Å": {"C1–Si(s)": [1.93], "C4–Si(s)": [1.93], "O5–Si(s)": [1.59], "O13–Si(s)": [1.76]}, "own_bonds_Å": {"C1–C4": 1.51, "C4–C6": 1.41, "C6–C8": 1.39, "C8–C9": 1.48, "C8–O13": 1.33}, "bader_charge_e": -2.86, "bader_charges_e": {"C1": -0.6, "C4": -0.49, "O5": -1.32, "C6": 0.01, "C8": 0.59, "C9": 0.03, "O13": -1.32}, "work_function_eV": {"clean": 4.74, "with_it": 4.25}, "largest_move_of_a_slab_atom_Å": 0.86, "wavenumbers_cm-1": "195i 54 109 129 136 163 179 225 283 314 381 464 538 591 608 657 661 751 804 925 985 1010 1034 1055 1089 1189 1247 1342 1352 1377 1415 1425 1495 2910 2945 2985 2994 3055 3082", "structure_Å": "C1 0.00 0.00 1.87; H2 0.24 0.89 2.47; H3 0.58 -0.84 2.26; C4 -1.48 -0.26 1.95; O5 -1.34 -2.43 1.71; C6 -2.20 -0.09 3.14; H7 -1.77 -0.17 4.14; C8 -3.54 0.26 2.97; C9 -4.53 0.51 4.05; H10 -5.37 -0.20 3.93; H11 -4.95 1.52 3.95; H12 -4.09 0.38 5.04; O13 -3.99 0.43 1.73; Si(s) 0.48 0.36 0.04; Si(s) -2.74 0.10 0.53; Si(s) -1.38 -2.84 0.17"}}, "notes_on_the_results": {"doubts": ["The top moves an atom of the slab by 0.86 Å, so it doesn't simply lie on the face as that was cut."]}, "run_times": ["a search for a fragment's poses with the learned potential PET-MAD (121 atoms): 2,283 s on 16 vCPUs (Intel Xeon).", "a search for a step's saddles with the learned potential PET-MAD (121 atoms): 2,109 s on 16 vCPUs (AMD EPYC).", "rev-vdW-DF2 search for a saddle and its ends in our DFT code, with the learned potential PET-MAD choosing the steps (121 atoms): 571 s on 16 vCPUs (AMD EPYC).", "rev-vdW-DF2 relaxation of a slab in our DFT code (108 atoms): 33 s on 16 vCPUs (AMD EPYC).", "rev-vdW-DF2 single point on a slab in our DFT code, with a search for lower electronic states, 3 runs (108 to 121 atoms): 26 to 359 s each on 16 vCPUs (AMD EPYC).", "r²SCAN+rVV10 single point on a slab in our DFT code, with a search for lower electronic states, 2 runs (108 to 121 atoms): 154 to 550 s each on 16 vCPUs (AMD EPYC, Intel Xeon).", "optB88-vdW single point on a slab in our DFT code, with a search for lower electronic states, 2 runs (108 to 121 atoms): 47 to 59 s each on 16 vCPUs (AMD EPYC).", "RPBE single point on a slab in our DFT code, with a search for lower electronic states, 2 runs (108 to 121 atoms): 34 to 155 s each on 16 vCPUs (AMD EPYC, Intel Xeon).", "searches for saddles and their ends with a learned potential, and not DFT (121 atoms): 8 s on one shared H100.", "rev-vdW-DF2 force constants of an adsorbate by finite differences in our DFT code, 3 runs (121 atoms): 553 to 1,882 s each on 16 vCPUs (AMD EPYC, Intel Xeon)."]}